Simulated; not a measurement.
{"formula": "La2MnGaO6", "space_group": "P2_1/c", "property": "infrared spectrum", "method": {"name": "r²SCAN+U (U = 1.7 eV on Mn), from the harmonic vibrations at Γ and the Born charges, with those charges from Berry phases, and with the electronic permittivity in HSE06", "program": "dft", "known_error": "In our tests of r²SCAN on 200 measured infrared and Raman lines of 41 crystals, half of the frequencies were within 1.6% and nine in ten within 7%, soft ones worst, but no intensity was compared with a measurement; none of those tests was on a magnet."}, "notes": ["In our tests HSE06's electronic permittivity was 5% below the measured one in MnO, and 7 to 25% below PBEsol+U's in four oxides.", "By symmetry, the optical modes are 12Ag + 12Bg, seen in Raman spectra alone; and 17Au + 16Bu, seen in infrared spectra alone.", "Only a few kinds of bond are examined in naming a mode's motion, so it may also stretch others.", "The lines are at their harmonic, transverse frequencies. Stability away from Γ wasn't calculated. Intensities are areas, averaged over directions and for a mole of the formula as it's written. A relative one has the largest as 100, and is null where symmetry forbids the line. Brackets give the direction of the field that is absorbed. Only the main shares of the kinetic energy are given.", "The remaining notes are on the crystal's structure and ground state.", "In our tests on oxides, the gap in r²SCAN with a U missed measured ones by 0.5 eV on average, and was about as often too wide as too narrow.", "r²SCAN+U can choose the wrong magnetic order, or give one to a crystal that really has none."], "values": {"infrared_active_lines": 33, "strongest_line_cm-1": 368, "its_intensity_km_per_mol": 1137, "total_intensity_km_per_mol": 9407, "highest_polar_longitudinal_frequency_cm-1": 695, "lines": [{"frequency_cm-1": 74, "symmetry": "Ag", "relative_intensity": null, "raman_active": true, "kinetic_energy": "La 79%, O 21%"}, {"frequency_cm-1": 82, "symmetry": "Au (∥ b)", "relative_intensity": 0, "raman_active": false, "kinetic_energy": "La 90%"}, {"frequency_cm-1": 104, "symmetry": "Bg", "relative_intensity": null, "raman_active": true, "kinetic_energy": "La 96%"}, {"frequency_cm-1": 117, "symmetry": "Bu (⊥ b)", "relative_intensity": 0, "raman_active": false, "kinetic_energy": "La 85%"}, {"frequency_cm-1": 127, "symmetry": "Ag", "relative_intensity": null, "raman_active": true, "kinetic_energy": "La 93%"}, {"frequency_cm-1": 128, "symmetry": "Au (∥ b)", "relative_intensity": 7, "raman_active": false, "kinetic_energy": "La 74%, Ga 19%"}, {"frequency_cm-1": 135, "symmetry": "Ag", "relative_intensity": null, "raman_active": true, "kinetic_energy": "La 62%, O 38%"}, {"frequency_cm-1": 136, "symmetry": "Bg", "relative_intensity": null, "raman_active": true, "kinetic_energy": "O 50%, La 50%"}, {"frequency_cm-1": 139, "symmetry": "Bg", "relative_intensity": null, "raman_active": true, "kinetic_energy": "O 75%, La 25%"}, {"frequency_cm-1": 152, "symmetry": "Au (∥ b)", "relative_intensity": 50, "raman_active": false, "kinetic_energy": "La 45%, O 25%, Ga 20%"}, {"frequency_cm-1": 153, "symmetry": "Bu (⊥ b)", "relative_intensity": 12, "raman_active": false, "kinetic_energy": "Ga 42%, O 33%, Mn 20%"}, {"frequency_cm-1": 153, "symmetry": "Bg", "relative_intensity": null, "raman_active": true, "kinetic_energy": "La 69%, O 31%"}, {"frequency_cm-1": 159, "symmetry": "Au (∥ b)", "relative_intensity": 0, "raman_active": false, "kinetic_energy": "Mn 32%, Ga 30%, O 25%"}, {"frequency_cm-1": 160, "symmetry": "Bu (⊥ b)", "relative_intensity": 40, "raman_active": false, "kinetic_energy": "La 38%, O 25%, Ga 23%"}, {"frequency_cm-1": 164, "symmetry": "Bg", "relative_intensity": null, "raman_active": true, "kinetic_energy": "O 56%, La 44%"}, {"frequency_cm-1": 170, "symmetry": "Bu (⊥ b)", "relative_intensity": 42, "raman_active": false, "kinetic_energy": "La 41%, Ga 24%, O 23%"}, {"frequency_cm-1": 178, "symmetry": "Ag", "relative_intensity": null, "raman_active": true, "kinetic_energy": "La 61%, O 39%"}, {"frequency_cm-1": 208, "symmetry": "Au (∥ b)", "relative_intensity": 0, "raman_active": false, "kinetic_energy": "Mn 81%"}, {"frequency_cm-1": 220, "symmetry": "Au (∥ b)", "relative_intensity": 2, "raman_active": false, "kinetic_energy": "Ga 75%, O 24%"}, {"frequency_cm-1": 236, "symmetry": "Ag", "relative_intensity": null, "raman_active": true, "kinetic_energy": "O 99%"}, {"frequency_cm-1": 237, "symmetry": "Bu (⊥ b)", "relative_intensity": 21, "raman_active": false, "kinetic_energy": "Mn 44%, O 35%, Ga 19%"}, {"frequency_cm-1": 237, "symmetry": "Au (∥ b)", "relative_intensity": 55, "raman_active": false, "kinetic_energy": "O 73%, Ga 21%"}, {"frequency_cm-1": 248, "symmetry": "Bu (⊥ b)", "relative_intensity": 57, "raman_active": false, "kinetic_energy": "O 50%, Ga 43%"}, {"frequency_cm-1": 260, "symmetry": "Au (∥ b)", "relative_intensity": 46, "raman_active": false, "kinetic_energy": "O 56%, Ga 36%"}, {"frequency_cm-1": 265, "symmetry": "Au (∥ b)", "relative_intensity": 12, "raman_active": false, "kinetic_energy": "O 48%, Ga 40%"}, {"frequency_cm-1": 278, "symmetry": "Bu (⊥ b)", "relative_intensity": 69, "raman_active": false, "kinetic_energy": "Mn 46%, O 34%, Ga 17%"}, {"frequency_cm-1": 287, "symmetry": "Ag", "relative_intensity": null, "raman_active": true, "kinetic_energy": "O 98%"}, {"frequency_cm-1": 297, "symmetry": "Bu (⊥ b)", "relative_intensity": 17, "raman_active": false, "kinetic_energy": "O 67%, Ga 27%"}, {"frequency_cm-1": 305, "symmetry": "Au (∥ b)", "relative_intensity": 0, "raman_active": false, "kinetic_energy": "O 63%"}, {"frequency_cm-1": 307, "symmetry": "Bu (⊥ b)", "relative_intensity": 47, "raman_active": false, "kinetic_energy": "Ga 44%, O 37%, Mn 18%"}, {"frequency_cm-1": 314, "symmetry": "Ag", "relative_intensity": null, "raman_active": true, "kinetic_energy": "O 99%"}, {"frequency_cm-1": 316, "symmetry": "Bg", "relative_intensity": null, "raman_active": true, "kinetic_energy": "O 91%"}, {"frequency_cm-1": 319, "symmetry": "Bu (⊥ b)", "relative_intensity": 32, "raman_active": false, "kinetic_energy": "O 86%"}, {"frequency_cm-1": 349, "symmetry": "Bg", "relative_intensity": null, "raman_active": true, "kinetic_energy": "O 98%"}, {"frequency_cm-1": 355, "symmetry": "Au (∥ b)", "relative_intensity": 37, "raman_active": false, "kinetic_energy": "Mn 53%, O 45%"}, {"frequency_cm-1": 358, "symmetry": "Au (∥ b)", "relative_intensity": 0, "raman_active": false, "kinetic_energy": "O 85%"}, {"frequency_cm-1": 368, "symmetry": "Bu (⊥ b)", "relative_intensity": 100, "raman_active": false, "kinetic_energy": "O 49%, Mn 46%"}, {"frequency_cm-1": 378, "symmetry": "Bu (⊥ b)", "relative_intensity": 29, "raman_active": false, "kinetic_energy": "O 62%, Mn 32%"}, {"frequency_cm-1": 390, "symmetry": "Bg", "relative_intensity": null, "raman_active": true, "kinetic_energy": "O 99%"}, {"frequency_cm-1": 391, "symmetry": "Au (∥ b)", "relative_intensity": 8, "raman_active": false, "kinetic_energy": "O 64%, Mn 29%"}, {"frequency_cm-1": 391, "symmetry": "Ag", "relative_intensity": null, "raman_active": true, "kinetic_energy": "O 100%", "motion": "stretches Ga–O and Mn–O"}, {"frequency_cm-1": 401, "symmetry": "Bg", "relative_intensity": null, "raman_active": true, "kinetic_energy": "O 100%", "motion": "stretches Mn–O and Ga–O"}, {"frequency_cm-1": 416, "symmetry": "Bu (⊥ b)", "relative_intensity": 7, "raman_active": false, "kinetic_energy": "O 88%"}, {"frequency_cm-1": 418, "symmetry": "Ag", "relative_intensity": null, "raman_active": true, "kinetic_energy": "O 100%"}, {"frequency_cm-1": 430, "symmetry": "Ag", "relative_intensity": null, "raman_active": true, "kinetic_energy": "O 100%", "motion": "stretches Mn–O and Ga–O"}, {"frequency_cm-1": 435, "symmetry": "Ag", "relative_intensity": null, "raman_active": true, "kinetic_energy": "O 100%"}, {"frequency_cm-1": 494, "symmetry": "Au (∥ b)", "relative_intensity": 4, "raman_active": false, "kinetic_energy": "O 91%"}, {"frequency_cm-1": 498, "symmetry": "Bg", "relative_intensity": null, "raman_active": true, "kinetic_energy": "O 100%"}, {"frequency_cm-1": 535, "symmetry": "Au (∥ b)", "relative_intensity": 1, "raman_active": false, "kinetic_energy": "O 83%, Ga 15%", "motion": "stretches Ga–O"}, {"frequency_cm-1": 548, "symmetry": "Bu (⊥ b)", "relative_intensity": 25, "raman_active": false, "kinetic_energy": "O 92%", "motion": "stretches Ga–O and Mn–O"}, {"frequency_cm-1": 562, "symmetry": "Bu (⊥ b)", "relative_intensity": 0, "raman_active": false, "kinetic_energy": "O 86%", "motion": "stretches Mn–O"}, {"frequency_cm-1": 565, "symmetry": "Au (∥ b)", "relative_intensity": 60, "raman_active": false, "kinetic_energy": "O 87%", "motion": "stretches Mn–O and Ga–O"}, {"frequency_cm-1": 570, "symmetry": "Bg", "relative_intensity": null, "raman_active": true, "kinetic_energy": "O 97%", "motion": "stretches Ga–O and Mn–O"}, {"frequency_cm-1": 585, "symmetry": "Au (∥ b)", "relative_intensity": 1, "raman_active": false, "kinetic_energy": "O 88%", "motion": "stretches Mn–O"}, {"frequency_cm-1": 593, "symmetry": "Bu (⊥ b)", "relative_intensity": 41, "raman_active": false, "kinetic_energy": "O 91%", "motion": "stretches Mn–O and Ga–O"}, {"frequency_cm-1": 673, "symmetry": "Bg", "relative_intensity": null, "raman_active": true, "kinetic_energy": "O 100%", "motion": "stretches Ga–O and Mn–O"}, {"frequency_cm-1": 691, "symmetry": "Ag", "relative_intensity": null, "raman_active": true, "kinetic_energy": "O 100%", "motion": "stretches Ga–O and Mn–O"}]}, "structure": {"cell": {"a": 5.471, "b": 5.462, "c": 9.683, "beta": 123.35}, "sites": [["La", "4e", 0.2407, 0.0257, 0.7483], ["Mn", "2a", 0, 0, 0], ["Ga", "2d", 0.5, 0, 0.5], ["O", "4e", 0.1763, 0.2247, 0.4603], ["O", "4e", 0.2319, 0.717, 0.4582], ["O", "4e", 0.3406, 0.0111, 0.2659]], "relaxed_in": "r²SCAN+U (U = 1.7 eV on Mn)", "starting_structure": "a calculated one from the Materials Project"}, "ground_state": {"method": "r²SCAN+U", "program": "dft", "energy_above_hull_meV_per_atom": 15, "magnetic_order": "ferromagnetic"}, "notes_on_the_results": {"notes": ["The Born charges, as means over directions and each element's atoms, are 4.29 for La, 3.20 for Mn, 3.69 for Ga and −2.58 for O. A line's dipole needn't follow from the mean Born charges, since their principal values run from −3.31 to −2.12 for O.", "The remaining notes are on the crystal's structure and ground state.", "The gap depends on the magnetic order: on the k-points of the final runs in r²SCAN+U, an order with opposed spins at +1.0 meV per Mn has a gap about 0.4 eV wider than the given order's."]}, "run_times": {"this_property": ["r²SCAN+U finite-difference Γ-point phonons with their ground state (20 atoms, 75 k-points, spin-polarised): 12 min on 16 vCPUs (Intel Xeon).", "r²SCAN+U single point with Berry-phase polarisation, 31 runs (20 atoms, 144 k-points, spin-polarised): 29 to 85 s each on 16 vCPUs, summing to 28 min.", "HSE06 single point (20 atoms, 24 k-points, spin-polarised): 3.2 min on 16 vCPUs (Intel Xeon).", "HSE06 DFPT permittivity and Born charges with their ground state (20 atoms, 24 k-points, further k-points of its own for the field's response, spin-polarised): 4.4 min on 32 vCPUs (Intel Xeon).", "Together these used 14 vCPU-hours."]}}